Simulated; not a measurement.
{"formula": "Sr3Ir2Ge2", "space_group": "Pbcm", "property": "electric field gradients and quadrupole couplings", "method": {"name": "r²SCAN", "program": "dft", "known_error": "These runs use's own PAW data, which differ from the ground state's."}, "notes": ["The gradients are for atoms at rest. Vzz is the tensor's principal value of largest size. A coupling is the size of eQVzz/h, for the isotope's tabulated quadrupole moment Q (Stone, IAEA, INDC(NDS)-0833, 2021). A site's number counts its element's sites in the structure's order.", "Spin–orbit coupling is left out, which can move the gradients at and beside Ir. In our tests it moved some heavy elements' by next to nothing, and Bi's in Bi₂Se₃ by over half."], "caution": "Some of these results are doubtful; see the notes after them.", "structure": {"cell": {"a": 6.083, "b": 8.081, "c": 13.763}, "sites": [["Sr", "4d", 0.1362, 0.227, 0.25], ["Sr", "8e", 0.3642, 0.61, 0.5992], ["Ir", "8e", 0.1326, 0.5242, 0.09], ["Ge", "4c", 0.0875, 0.25, 0], ["Ge", "4d", 0.3287, 0.5772, 0.25]], "relaxed_in": "r²SCAN", "starting_structure": "a calculated one from the Alexandria database"}, "values": {"sites": {"Sr1": {"Vzz_1e21_V_per_m2": 7.48, "asymmetry": 0.51, "isotope": "87Sr", "quadrupole_coupling_size_MHz": 55.2, "highest_NQR_line_MHz": 9.0}, "Sr2": {"Vzz_1e21_V_per_m2": -9.72, "asymmetry": 0.93, "isotope": "87Sr", "quadrupole_coupling_size_MHz": 71.6, "highest_NQR_line_MHz": 11.1}, "Ir": {"Vzz_1e21_V_per_m2": 30.7, "asymmetry": 0.95, "Vzz_axis": "at 88° to its shortest bond (to Ge)", "isotope": "191Ir", "quadrupole_coupling_size_MHz": 606, "highest_NQR_line_MHz": 346}, "Ge1": {"Vzz_1e21_V_per_m2": -5.7, "asymmetry": 0.68, "isotope": "73Ge", "quadrupole_coupling_size_MHz": 27.0, "highest_NQR_line_MHz": 4.33}, "Ge2": {"Vzz_1e21_V_per_m2": 9.85, "asymmetry": 0.13, "isotope": "73Ge", "quadrupole_coupling_size_MHz": 46.7, "highest_NQR_line_MHz": 7.77}}}, "ground_state": {"method": "r²SCAN", "program": "dft", "energy_above_hull_meV_per_atom": 0, "magnetic_order": "none"}, "notes_on_the_results": {"notes": ["By Löwdin's projections in the DFT code, Ir's d orbitals hold 8.19 electrons, and dxy + dx²−y² − (dxz + dyz)/2 − dz² is −0.32, with z along the axis of Vzz. These counts move charge from anions to cations, so they compare only between sites with like neighbours, and to about 0.03 electron. A positive imbalance makes Vzz more positive, but uneven p orbitals, which aren't counted, often outweigh it.", "The gradient at Ir is less sure than the known error says.", "At Sr1, Sr2, Ge1 and Ge2, a coarser mesh of k-points may change the gradient by up to a quarter, or by 0.04 × 10²¹ V/m² where it is small.", "Where the asymmetry is near 1, Vzz's sign and axis say little."]}, "run_times": {"this_property": ["r²SCAN single point with electric field gradients (28 atoms, 150 k-points): 2.3 min on 4 vCPUs (Intel Xeon).", "r²SCAN single point with electric field gradients on a coarser k-mesh as a check (28 atoms, 105 k-points): 2.1 min on 4 vCPUs (Intel Xeon).", "r²SCAN single point (28 atoms, 140 k-points): 25 s on 16 vCPUs (AMD EPYC).", "Together these used 24 vCPU-minutes."]}}